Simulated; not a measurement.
{"formula": "BaAu2F12", "space_group": "P-4m2", "property": "second-order optical susceptibility", "method": {"name": "r²SCAN perturbation theory to third order, for the electrons at low frequency with the ions held, on the structure from r²SCAN+rVV10", "program": "The DFT code, with our own scripts for the figures over directions", "known_error": "In our tests on 17 crystals with gaps over 1.5 eV in r²SCAN, a main entry was typically 15% from the one measured with infrared light and at worst 3 times it, in NaNO₂, and small entries were far rougher."}, "notes": ["The response has local fields but no excitons, and keeps r²SCAN's own gap, which is about 2.4 eV on its k-mesh, though a mesh can miss the band edges.", "d is half of χ⁽²⁾, in Voigt's notation with x, y and z along a, b and c. Symmetry, and Kleinman's at low frequency, gives the entries that aren't listed, and all change sign in the inverted crystal.", "A powder's d is Kurtz and Perry's root mean square over orientations, which ignores phase matching. The largest d is a size, without its sign.", "Miller's ratio is the powder's d over the cube of the mean linear susceptibility.", "The values leave out spin–orbit coupling.", "The remaining notes are on the crystal's structure and ground state.", "In our tests on compounds of Rh, Ir, Pd, Pt or Au with oxygen or a halogen, the gap in r²SCAN+rVV10 was typically 30 to 50% narrower than HSE06's, which may itself be too wide."], "values": {"powder_d_pm_per_V": 0.56, "largest_d_with_pump_and_harmonic_polarised_alike_pm_per_V": 0.77, "light_polarised_for_that_d": "at θ = 55° from z and φ = 0° from x", "d_pm_per_V": {"d31": -0.67}, "refractive_indices_for_light_polarised": {"across c": 1.572, "along c": 1.574}, "miller_ratio_pm_per_V": 0.176}, "structure": {"cell": {"a": 6.223, "c": 6.505}, "sites": [["Ba", "1a", 0, 0, 0], ["Au", "2g", 0, 0.5, 0.2818], ["F", "2g", 0, 0.5, 0.5722], ["F", "2g", 0, 0.5, 0.9858], ["F", "8l", 0.2075, 0.2735, 0.2735]], "relaxed_in": "r²SCAN+rVV10", "starting_structure": "a guess, made by putting other elements into another crystal's structure, and relaxing or resizing it with learned potentials"}, "ground_state": {"method": "r²SCAN+rVV10", "program": "dft", "energy_above_hull_meV_per_atom": 20, "magnetic_order": "none"}, "notes_on_the_results": {"notes": ["The remaining notes are on the crystal's structure and ground state.", "The crystal lies 20 meV per atom above another structure of this formula, one built by analogy with a form of BaSb₂F₁₂, in space group P1."]}, "run_times": {"this_property": ["r²SCAN DFPT Raman tensors and χ⁽²⁾ with their ground state (15 atoms, 4×4×4 k-mesh, 5×5×5 k-mesh for the density and further k-points of its own for the field's response): 85 s on 16 vCPUs (AMD EPYC)."]}}